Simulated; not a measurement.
{"formula": "C4H10HgS2", "space_group": "C2/c", "property": "orbital make-up of the electronic states", "method": {"name": "r²SCAN+rVV10, with Löwdin's projections of the states", "program": "our DFT code", "known_error": "In our tests on 61 crystals, our DFT code and VASP agreed within 0.05 eV on a centre and 1 point on a share nine times in ten, but another choice of orbitals often changes a share by 10 to 60% of itself, and typically moves a centre by 0.1 eV, or by 0.3 for an early metal's d and 0.7 for a metal's p."}, "notes": ["Our DFT code projects the states on free atoms' orbitals, made orthogonal by Löwdin's method, and our own script averages over energy, so counts and shares are approximate.", "A shell's centre is the mean energy of the middle 80% of its filled states, over all its element's atoms, and its marks are the means around their 10% and 90% points. Its count includes its share of the bonds, so a formally empty shell has one too.", "Energies are from the valence-band top, and states are counted down to −12 eV, or −17 for Hg 5d, C 2p and S 3p. A shell may have gaps between its marks, so its centre is a mean and needn't be a level. Weight in a distant band can pull a mark far out, and the centre too.", "The shares of the highest filled and the lowest empty state are means over any states that are degenerate with them. Those within 0.3 eV can differ, since a flatter band nearby can outweigh that state.", "These states are calculated without spin–orbit coupling, which would split Hg 5d.", "The remaining notes are on the crystal's structure and ground state.", "In a crystal of molecules, the gap in r²SCAN+rVV10 was typically 35 to 45% narrower than by G₀W₀ in our tests."], "caution": "Some of these results are doubtful; see the notes after them.", "structure": {"cell": {"a": 7.278, "b": 4.241, "c": 23.1, "beta": 94.86}, "sites": [["Hg", "4e", 0, 0.1673, 0.25], ["C", "8f", 0.1087, 0.0467, 0.6187], ["C", "8f", 0.2001, 0.0337, 0.0639], ["H", "8f", 0.0349, 0.0295, 0.3848], ["H", "8f", 0.1113, 0.3003, 0.6271], ["H", "8f", 0.1325, 0.0941, 0.5269], ["H", "8f", 0.154, 0.469, 0.4324], ["H", "8f", 0.191, 0.2859, 0.0543], ["S", "8f", 0.227, 0.1475, 0.1822]], "relaxed_in": "r²SCAN+rVV10", "starting_structure": "a measured one from the Crystallography Open Database"}, "values": {"filled_shells": {"Hg 5d": {"electrons_per_atom": 9.9, "centre_eV": -6.17, "lower_mark_eV": -7.0, "upper_mark_eV": -5.2}, "C 2p": {"electrons_per_atom": 3.3, "centre_eV": -5.54, "lower_mark_eV": null, "upper_mark_eV": -3.4}, "H 1s": {"electrons_per_atom": 0.7, "centre_eV": -5.56, "lower_mark_eV": -9.9, "upper_mark_eV": -3.2}, "S 3p": {"electrons_per_atom": 4.6, "centre_eV": -2.27, "lower_mark_eV": -6.7, "upper_mark_eV": -0.3}}, "shares_within_0.3_eV_of_the_valence_band_top_percent": {"S 3p": 84, "Hg 5d": 5, "H 1s": 5, "C 2p": 3, "the rest": 3}, "shares_within_0.3_eV_of_the_conduction_band_bottom_percent": {"S 3p": 33, "H 1s": 6, "C 2p": 5, "Hg 5d": 4, "the rest": 52}, "shares_of_the_highest_filled_state_percent": {"S 3p": 83, "Hg 5d": 6, "C 2p": 4, "H 1s": 4, "the rest": 3}, "shares_of_the_lowest_empty_state_percent": {"S 3p": 29, "H 1s": 6, "C 2p": 6, "Hg 5d": 5, "the rest": 53}}, "ground_state": {"method": "r²SCAN+rVV10", "program": "our DFT code", "energy_above_hull_meV_per_atom": 56, "magnetic_order": "none"}, "notes_on_the_results": {"notes": ["Part of C 2p lies far down, among the s bands, which pull its lower mark down to −9.7 eV, so that isn't given as a value.", "The rest of the states lies in shells that aren't named, such as most elements' outer s, or in no orbital, as between the atoms. At the conduction-band bottom it is so large that the named shells are a poor description. Most metals' empty p shells aren't projected on, so their neighbours' counts and shares take in part of that weight.", "The remaining notes are on the crystal's structure and ground state.", "Its volume ends 9% smaller and its cell's b ends 10% shorter than in the measured structure from which it began. The calculation leaves out thermal and zero-point expansion."]}, "run_times": {"this_property": ["Our DFT code, r²SCAN+rVV10 single point with density of states (34 atoms, 147 k-points, 675-point k-mesh for the density of states): 41 s on 16 vCPUs (AMD EPYC)."]}}